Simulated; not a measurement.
{"formula": "K2CaUTe4", "space_group": "P2/m", "property": "orbital make-up of the electronic states", "method": {"name": "r²SCAN+rVV10, with Löwdin's projections of the states", "program": "our DFT code", "known_error": "In our tests on 61 crystals, our DFT code and VASP agreed within 0.05 eV on a centre and 1 point on a share nine times in ten, but another choice of orbitals often changes a share by 10 to 60% of itself, and typically moves a centre by 0.1 eV, or by 0.3 for an early metal's d and 0.7 for a metal's p."}, "notes": ["Our DFT code projects the states on free atoms' orbitals, made orthogonal by Löwdin's method, and our own script averages over energy, so counts and shares are approximate.", "A shell's centre is the mean energy of the middle 80% of its filled states, over all its element's atoms, and its marks are the means around their 10% and 90% points. Its count includes its share of the bonds, so a formally empty shell has one too.", "Energies are from the valence-band top, and states are counted down to −12 eV, or −17 for K 3p, U 6d, Te 5s and Te 5p. A shell may have gaps between its marks, so its centre is a mean and needn't be a level. Weight in a distant band can pull a mark far out, and the centre too.", "In reality the 5f states of U are much changed by spin–orbit coupling and by correlation, which are left out, so their figures are only a rough guide.", "The shares of the highest filled and the lowest empty state are means over any states that are degenerate with them. Those within 0.3 eV can differ, since a flatter band nearby can outweigh that state.", "The rest of the states lies in shells that aren't named, such as most elements' outer s, or in no orbital, as between the atoms. Most metals' empty p shells aren't projected on, so their neighbours' counts and shares take in part of that weight.", "The empty d shell of Ca is projected on for the shares, and not for the counts.", "The d shells of Ca and U are wide enough to take in part of the neighbours' states, so their weight in the filled states can be too high.", "These states are calculated without spin–orbit coupling, which would split Te 5p.", "The remaining notes are on the crystal's structure and ground state.", "A partly filled 5f shell has several states in r²SCAN, and a calculation can end in one that is up to 0.1 eV per atom above the lowest, with another gap and another ranking of the magnetic orders.", "The ground state's moments on uranium are the spins alone, without the orbital moments that spin–orbit coupling brings. The real moments on uranium, and their order, may be quite different, or they may vanish.", "With moments on an open 5f shell, the gap in r²SCAN+rVV10 was typically one to two thirds of HSE06's in our tests, both without spin–orbit coupling, which may narrow them.", "r²SCAN+rVV10 can choose the wrong magnetic order, or give one to a crystal that really has none."], "structure": {"cell": {"a": 7.811, "b": 4.585, "c": 8.465, "beta": 107.98}, "sites": [["K", "1a", 0, 0, 0], ["K", "1e", 0.5, 0.5, 0], ["Ca", "1f", 0, 0.5, 0.5], ["U", "1g", 0.5, 0, 0.5], ["Te", "2m", 0.2503, 0, 0.7122], ["Te", "2n", 0.2696, 0.5, 0.2869]], "relaxed_in": "r²SCAN+rVV10", "starting_structure": "a calculated one from the Alexandria database"}, "values": {"filled_shells": {"K 3p": {"electrons_per_atom": 6.0, "centre_eV": -13.89, "lower_mark_eV": -14.1, "upper_mark_eV": -13.7}, "U 6d": {"electrons_per_atom": 2.4, "centre_eV": null, "lower_mark_eV": null, "upper_mark_eV": -1.5}, "U 5f": {"electrons_per_atom": 2.9, "centre_eV": -0.65, "lower_mark_eV": -1.6, "upper_mark_eV": -0.1}, "Te 5s": {"electrons_per_atom": 1.7, "centre_eV": -10.16, "lower_mark_eV": -10.6, "upper_mark_eV": -9.7}, "Te 5p": {"electrons_per_atom": 4.9, "centre_eV": -1.73, "lower_mark_eV": -2.8, "upper_mark_eV": -0.9}}, "shares_within_0.3_eV_of_the_valence_band_top_percent": {"U 5f": 76, "Te 5p": 20, "U 6d": 2, "Ca 3d": 1, "the rest": 1}, "shares_within_0.3_eV_of_the_conduction_band_bottom_percent": {"U 5f": 73, "Te 5p": 21, "Ca 3d": 3, "Te 5s": 1, "U 6d": 1, "the rest": 3}, "shares_of_the_highest_filled_state_percent": {"U 5f": 65, "Te 5p": 33, "Ca 3d": 1, "the rest": 1}, "shares_of_the_lowest_empty_state_percent": {"U 5f": 76, "Te 5p": 16, "Ca 3d": 2, "Te 5s": 1, "the rest": 4}}, "ground_state": {"method": "r²SCAN+rVV10", "program": "our DFT code", "energy_above_hull_meV_per_atom": 0, "magnetic_order": "antiferromagnetic"}, "notes_on_the_results": {"notes": ["Part of U 6d lies far down, among the s bands, which pull its lower mark down to −10.2 eV, and can pull its centre too, which comes out at −3.11 eV, so neither is given as a value.", "The highest energy at which K 3p holds most of the states is −13.67 eV, and the next band begins 2.75 eV above that."]}, "run_times": {"this_property": ["Our DFT code, r²SCAN+rVV10 single point with density of states, 2 runs (16 atoms, 4×4×4 k-mesh, 392-point k-mesh for the density of states, spin-polarised): 2.7 to 8.1 min each on 16 vCPUs.", "Of these, the runs added for the analysis of the shells (methods run: r²SCAN+rVV10) used 43 vCPU-minutes.", "Of these, the runs added for the analysis of the band edges (methods run: r²SCAN+rVV10) used 2.2 vCPU-hours.", "A calculation may also rest on runs that weren't added for it."]}}